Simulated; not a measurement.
{"material": "amorphous SiO₂/largely crystalline HfO₂ with an oxide layer of 75% Ag and 25% Ti", "family": "dipole layers between amorphous silica and largely crystalline hafnia", "design": {"dopant": "Ag", "codopant": "Ti", "share": 25}, "added_cations_1e14_per_cm2": {"Ag": 5.44, "Ti": 1.81}, "method": "Learned potentials made this structure. NEP89 quenched the two films, and PET-MAD relaxed them, and then, with every mass set to 25 u, melted the middle of the stack at 5000 K, held it at 3200 K for 4.5 ps, cooled it to 1400 K in 9 ps and then to 100 K, and relaxed it. r²SCAN at 500 eV (PAW, Γ point, dipole correction) then relaxed it for up to 12 steps, towards 0.12 eV/Å. Atoms tagged 0 stayed where the potentials put them, and those tagged 2 moved as one body. The undoped stacks' and crystalline oxides' values were calculated beforehand in the DFT code, with the same PAW files. A threshold shift is the vacuum step of a blank, which is the same stack with a layer of HfO₂, less this stack's.", "check_against_measurements": "This method missed its check: for six elements, differences between mean shifts were 0.32 V off, where 0.25 was allowed and predicting no change gives 0.44. That supports a large change's direction, and not its size. The other quantities are unchecked. No measured shift was compared for Ag. Measured with Ti alone, in other stacks: about +0.25 V for 1 nm of its oxide (Maeng et al., Applied Physics Letters 96, 082905, 2010).", "limits": "There is no silicon channel, gate metal or fixed charge, and the layer was put at the interface by hand. The potentials have no explicit long-range electrostatics. PET-MAD's energies favour large dipoles more than r²SCAN's do, so it probably exaggerates differences between layers. The slab's free faces can set its gap. The melt's height is fixed by an assumed volume for each oxide, which the added thickness mostly repeats.", "note": "This is one small glass. Its step scatters from glass to glass by 0.6 to 1.2 V, depending on the layer, so only the mean of many is a prediction. A state's shares are as the DFT code divides it among the atoms, and another division would give other shares.", "zero_of_the_shifts": "The blank only adds HfO₂ to HfO₂, which should shift nothing, yet its vacuum step lies 0.26 ± 0.05 V from that of the stack with no layer, for an unknown cause. So the zero of these shifts is unsure by about that much, and those from the blank were mostly more negative than the measured ones.", "threshold_shift_of_all_cells_V": {"mean": -0.882, "standard_error": 0.079, "cells": 122, "mean_from_the_stack_with_no_layer": -0.603}, "r2SCAN": {"vacuum_step_hafnia_less_silica_eV": -1.565, "slab_gap_eV": 2.311, "highest_filled_state_shares": {"O": 0.37, "Si": 0.02, "Hf": 0.0, "Ag": 0.6, "Ti": 0.01}, "lowest_empty_state_shares": {"O": 0.2, "Si": 0.01, "Hf": 0.01, "Ag": 0.11, "Ti": 0.66}, "threshold_shift_V": 0.269, "largest_force_left_eV_per_angstrom": 0.091, "dopants": {"Ag": {"effective_coordination_number": 2.65, "oxygen_bond_angstrom": 2.257, "share_of_its_oxygens_on_Si": 0.83, "share_of_its_oxygens_on_Hf": 0.33}, "Ti": {"effective_coordination_number": 4.61, "oxygen_bond_angstrom": 1.899, "share_of_its_oxygens_on_Si": 0.64, "share_of_its_oxygens_on_Hf": 0.45}}, "Si_O_Si_bridges": 41, "oxygens_on_one_Si": 14, "O_O_bonds": 0}, "structure_from_the_learned_potentials": {"cell_angstrom": [10.5, 10.5, 28.0], "elements": "O O Si O O O O Si O O O Si O O O Si O Si Si O O O O O O O Si O Si Si O O O Si O O Si O Si O Si O O O O Si O O Si O Si O O O O Si O O Si O O Si Si O O Si Si O Si Si O O O O Hf O O O O O O O O O Hf Hf O Hf Hf O O Hf O Hf O O O Hf O Hf Hf O O O O O O Hf Hf O O O Hf Hf O O Hf O Hf O O Hf O O O Hf O O O O Hf Hf O Hf O O O Hf O O O O Hf Hf Ag O O O Ag O Ti O Ag O Ti Ag O Ag Ag", "tags": "100010011000011001001011001001101010111110011001111100111000010011110011221211122212221211122112112121212221221112121211222212211112221121112121111111111111111", "positions_angstrom": [[6.358, 9.141, 9.754], [10.329, 9.98, 5.298], [3.38, 1.358, 6.001], [6.757, 5.049, 8.195], [0.636, 9.432, 9.896], [6.169, 8.656, 5.498], [4.841, 9.188, 7.68], [3.605, 9.067, 11.798], [5.965, 5.831, 12.934], [3.032, 5.545, 5.073], [8.821, 7.913, 5.374], [7.364, 7.682, 6.041], [7.902, 3.769, 6.226], [7.832, 7.004, 9.929], [2.683, 2.15, 10.001], [0.332, 0.782, 6.116], [10.494, 8.426, 7.406], [4.026, 2.097, 9.042], [10.331, 9.633, 8.496], [9.469, 2.91, 8.222], [8.923, 4.729, 9.948], [4.723, 3.605, 8.822], [4.048, 5.152, 11.203], [5.093, 0.893, 9.374], [10.488, 4.592, 6.518], [1.016, 7.548, 5.107], [10.083, 3.753, 9.464], [3.54, 8.05, 5.735], [9.413, 3.357, 6.662], [4.431, 6.105, 12.472], [10.019, 7.641, 14.717], [0.295, 0.471, 7.72], [0.098, 2.782, 10.656], [10.304, 8.426, 5.776], [4.298, 7.639, 12.068], [1.853, 0.997, 5.681], [0.718, 9.695, 11.511], [6.485, 4.783, 10.614], [1.604, 2.232, 11.212], [8.171, 5.733, 14.315], [9.29, 6.288, 15.354], [9.912, 2.078, 5.794], [6.963, 6.157, 5.738], [5.062, 2.716, 11.386], [0.863, 4.636, 8.997], [3.625, 4.202, 5.839], [1.872, 6.428, 7.238], [9.904, 9.409, 12.434], [7.638, 8.402, 9.122], [3.771, 9.342, 10.193], [5.06, 4.04, 10.491], [1.986, 8.822, 12.078], [3.558, 1.579, 7.608], [3.666, 2.724, 5.15], [9.83, 7.151, 18.987], [4.977, 9.785, 9.203], [4.238, 10.196, 12.756], [4.324, 0.111, 5.534], [2.386, 6.914, 5.755], [5.187, 4.408, 6.207], [7.48, 7.823, 7.641], [7.512, 5.44, 9.597], [4.714, 9.126, 6.079], [2.556, 3.998, 7.063], [1.141, 0.752, 11.709], [8.703, 1.177, 15.485], [6.578, 5.627, 14.405], [1.967, 3.122, 12.474], [6.7, 4.818, 6.584], [1.29, 4.928, 7.474], [10.282, 5.074, 15.64], [8.792, 9.538, 9.044], [6.438, 5.733, 22.863], [1.188, 8.487, 21.102], [2.983, 3.216, 17.637], [1.18, 5.759, 20.911], [8.157, 4.231, 17.338], [1.322, 2.111, 17.167], [6.534, 1.899, 19.017], [4.692, 8.489, 21.09], [4.691, 0.514, 20.905], [6.439, 0.483, 22.858], [2.944, 7.155, 19.18], [2.936, 5.734, 22.856], [9.941, 9.607, 21.4], [8.187, 1.77, 22.495], [6.451, 4.621, 19.253], [8.187, 7.019, 22.492], [1.106, 0.811, 18.723], [2.933, 1.774, 19.097], [8.61, 6.901, 16.742], [4.688, 1.772, 22.489], [4.687, 3.237, 21.1], [4.72, 0.601, 18.791], [7.482, 8.777, 14.788], [9.938, 8.172, 22.927], [3.808, 6.674, 16.885], [8.068, 0.505, 18.748], [6.436, 8.174, 22.914], [4.652, 5.932, 18.808], [4.688, 7.024, 22.484], [9.729, 1.821, 18.525], [6.436, 2.924, 22.924], [4.769, 9.347, 16.936], [1.184, 3.234, 21.099], [9.935, 5.73, 22.863], [8.194, 8.484, 21.102], [10.021, 8.598, 17.574], [9.934, 4.354, 21.392], [9.935, 2.922, 22.92], [6.402, 7.016, 18.302], [9.928, 4.623, 19.18], [8.192, 5.792, 18.711], [2.935, 4.355, 21.392], [1.163, 7.336, 17.238], [2.942, 8.173, 22.913], [2.881, 8.434, 17.634], [9.942, 0.481, 22.871], [10.173, 3.455, 17.216], [3.049, 4.574, 19.279], [2.936, 2.923, 22.919], [2.941, 9.606, 21.388], [8.194, 0.508, 20.914], [4.689, 5.759, 20.907], [8.075, 9.329, 17.511], [1.186, 1.77, 22.491], [2.943, 0.482, 22.856], [3.127, 3.877, 15.603], [4.806, 4.468, 17.399], [6.338, 9.9, 19.282], [6.409, 3.154, 17.504], [6.438, 4.355, 21.394], [8.185, 3.23, 21.1], [1.185, 7.021, 22.491], [5.887, 4.289, 15.068], [9.938, 9.875, 19.216], [8.186, 5.758, 20.91], [1.151, 6.001, 18.835], [1.355, 4.556, 17.513], [3.137, 9.768, 19.178], [1.184, 0.512, 20.91], [1.273, 9.784, 17.399], [6.445, 9.606, 21.389], [6.557, 8.248, 16.672], [1.591, 6.89, 14.142], [9.626, 10.273, 15.661], [7.595, 1.399, 16.694], [8.159, 0.818, 13.961], [9.423, 2.048, 12.578], [4.685, 1.928, 17.214], [4.204, 5.285, 15.63], [3.55, 5.896, 13.859], [6.184, 1.186, 12.609], [9.623, 2.482, 15.488], [9.042, 9.294, 14.165], [0.82, 3.976, 14.043], [5.942, 6.73, 15.429], [4.507, 9.862, 14.82], [4.044, 2.941, 13.467]]}, "structure_after_r2SCAN": {"cell_angstrom": [10.5, 10.5, 28.0], "elements": "O O Si O O O O Si O O O Si O O O Si O Si Si O O O O O O O Si O Si Si O O O Si O O Si O Si O Si O O O O Si O O Si O Si O O O O Si O O Si O O Si Si O O Si Si O Si Si O O O O Hf O O O O O O O O O Hf Hf O Hf Hf O O Hf O Hf O O O Hf O Hf Hf O O O O O O Hf Hf O O O Hf Hf O O Hf O Hf O O Hf O O O Hf O O O O Hf Hf O Hf O O O Hf O O O O Hf Hf Ag O O O Ag O Ti O Ag O Ti Ag O Ag Ag", "tags": "100010011000011001001011001001101010111110011001111100111000010011110011221211122212221211122112112121212221221112121211222212211112221121112121111111111111111", "positions_angstrom": [[6.35, 9.159, 9.748], [10.329, 9.98, 5.298], [3.38, 1.358, 6.001], [6.757, 5.049, 8.195], [0.761, 9.438, 9.791], [6.169, 8.656, 5.498], [4.841, 9.188, 7.68], [3.588, 9.186, 11.656], [6.22, 6.245, 12.5], [3.032, 5.545, 5.073], [8.821, 7.913, 5.374], [7.364, 7.682, 6.041], [7.902, 3.769, 6.226], [7.709, 6.977, 9.954], [2.666, 2.039, 9.911], [0.332, 0.782, 6.116], [10.494, 8.426, 7.406], [4.053, 2.092, 9.029], [10.331, 9.633, 8.496], [9.469, 2.91, 8.222], [9.039, 4.856, 9.862], [4.723, 3.605, 8.822], [4.27, 5.268, 10.954], [5.203, 0.943, 9.282], [10.488, 4.592, 6.518], [1.016, 7.548, 5.107], [10.117, 3.771, 9.432], [3.54, 8.05, 5.735], [9.413, 3.357, 6.662], [4.626, 6.264, 12.177], [10.168, 7.545, 14.496], [0.295, 0.471, 7.72], [0.1, 2.795, 10.621], [10.304, 8.426, 5.776], [4.31, 7.774, 11.835], [1.853, 0.997, 5.681], [0.749, 9.693, 11.386], [6.692, 4.484, 10.594], [1.598, 2.194, 11.112], [8.444, 5.58, 13.751], [9.467, 6.097, 14.91], [9.912, 2.078, 5.794], [6.963, 6.157, 5.738], [5.027, 2.666, 11.312], [0.925, 4.614, 8.996], [3.625, 4.202, 5.839], [1.872, 6.428, 7.238], [9.889, 9.205, 12.103], [7.617, 8.381, 9.136], [3.715, 9.509, 10.072], [5.154, 3.989, 10.426], [2.006, 8.853, 12.015], [3.558, 1.579, 7.608], [3.666, 2.724, 5.15], [10.132, 6.776, 18.408], [5.009, 9.844, 9.157], [4.214, 10.316, 12.6], [4.324, 0.111, 5.534], [2.386, 6.914, 5.755], [5.187, 4.408, 6.207], [7.48, 7.823, 7.641], [7.54, 5.401, 9.591], [4.714, 9.126, 6.079], [2.556, 3.998, 7.063], [1.096, 0.748, 11.674], [8.871, 0.984, 14.995], [6.831, 5.594, 13.833], [2.149, 3.124, 12.262], [6.7, 4.818, 6.584], [1.29, 4.928, 7.474], [10.461, 4.906, 15.264], [8.819, 9.481, 9.1], [6.732, 5.333, 22.3], [1.482, 8.087, 20.54], [3.273, 2.84, 17.044], [1.474, 5.359, 20.348], [8.412, 3.881, 16.839], [1.584, 1.759, 16.594], [6.785, 1.48, 18.587], [4.986, 8.089, 20.528], [4.984, 0.114, 20.343], [6.732, 0.083, 22.296], [3.208, 6.774, 18.667], [3.229, 5.334, 22.294], [10.234, 9.207, 20.837], [8.48, 1.37, 21.932], [6.721, 4.218, 18.728], [8.481, 6.619, 21.93], [1.407, 0.422, 18.148], [3.218, 1.39, 18.496], [8.73, 6.576, 16.299], [4.982, 1.372, 21.926], [4.98, 2.837, 20.537], [4.999, 0.195, 18.233], [7.54, 8.545, 14.427], [10.232, 7.772, 22.364], [4.139, 6.359, 16.406], [8.384, 0.146, 18.228], [6.73, 7.774, 22.352], [4.922, 5.556, 18.254], [4.982, 6.624, 21.921], [10.026, 1.464, 17.987], [6.73, 2.524, 22.361], [5.014, 9.093, 16.558], [1.478, 2.835, 20.537], [10.229, 5.33, 22.3], [8.488, 8.084, 20.539], [10.32, 8.228, 16.984], [10.227, 3.954, 20.83], [10.228, 2.522, 22.357], [6.678, 6.661, 17.927], [10.23, 4.247, 18.618], [8.453, 5.445, 18.178], [3.228, 3.955, 20.83], [1.471, 6.966, 16.687], [3.235, 7.773, 22.351], [3.151, 8.062, 17.121], [10.235, 0.081, 22.309], [10.452, 3.127, 16.726], [3.364, 4.166, 18.699], [3.229, 2.523, 22.357], [3.235, 9.206, 20.826], [8.487, 0.108, 20.352], [4.983, 5.359, 20.344], [8.409, 9.014, 16.98], [1.48, 1.37, 21.929], [3.236, 0.082, 22.294], [3.456, 3.535, 15.033], [5.156, 4.123, 16.796], [6.637, 9.473, 18.694], [6.702, 2.781, 17.126], [6.732, 3.955, 20.831], [8.478, 2.83, 20.537], [1.479, 6.621, 21.928], [6.069, 4.18, 14.144], [10.258, 9.504, 18.655], [8.479, 5.358, 20.348], [1.434, 5.634, 18.275], [1.662, 4.199, 16.937], [3.347, 9.404, 18.659], [1.477, 0.112, 20.348], [1.556, 9.427, 16.789], [6.738, 9.206, 20.826], [6.801, 7.964, 16.341], [1.821, 6.983, 13.779], [9.826, 10.137, 15.148], [7.852, 1.127, 16.273], [8.195, 0.618, 13.557], [9.376, 2.835, 12.671], [5.007, 1.572, 16.688], [4.545, 4.959, 15.072], [3.799, 5.899, 13.547], [6.606, 1.646, 12.384], [9.767, 2.309, 14.939], [9.062, 9.142, 13.779], [1.195, 4.141, 13.756], [6.278, 6.405, 15.125], [4.68, 9.87, 14.571], [3.894, 2.009, 13.353]]}, "run_times": ["melt and quench of 2 cells with the learned potential PET-MAD, 64 runs (159 atoms): 2,038 to 5,096 s each on 4 vCPUs (AMD EPYC, Intel Xeon).", "r²SCAN relaxation, 122 runs (159 atoms): 91 to 1,051 s each on 16 vCPUs (AMD EPYC, Intel Xeon).", "HSE06 single point, 4 runs (159 atoms): 439 to 852 s each on 16 vCPUs (AMD EPYC, Intel Xeon)."]}